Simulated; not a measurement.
{"what": "The least recoil energy that knocks SiF off a surface, as in sputtering and in the ion step of plasma atomic layer etching", "surface": "Si(111), with one H on each top Si atom, then modified (H replaced by F: 3 in the cell, or 2.6 per nm²)", "kick": "It's given to the group SiF, led by its Si, along the outward normal. All its atoms get the same velocity, whereas a real collision usually hits one. Of a recoil of the Si alone, only 60% would be the motion of the group as a whole, so its threshold could be quite different.", "series": "Other records change the material, its ending, the modifier, its coverage, the kicked atoms or the angle.", "method": "Born–Oppenheimer molecular dynamics in plane-wave PAW DFT, with r²SCAN in VASP, a cutoff of 400 eV and no dipole correction. It has a shifted 2×2 mesh, Gaussian smearing of 0.08 eV, whose free energy it follows, and the PAW files F, H and Si.", "search": "The kicked atoms are given one common velocity, and the rest start still, at 0 K. Velocity Verlet moves them on VASP's forces, with no thermostat and a time step that keeps each move under about 0.1 Å. As bonds stretch, the electrons are solved again from spin-polarised starts, and a lower state is taken. A trial near the threshold then goes back to about where that state became the lower. The energy that it still gains is added to the outward motion of the kicked atoms and their ligands. A trial ends once the leading atom has turned back, or has come clear, with whatever it carries, by 2.5 Å more than the covalent radii's sum and at least 4 Å, or by 0.8 Å less once it's over the whole slab and pulled by under 0.2 eV/Å. One that does neither in 1.6 ps or 700 steps, or that nears the slab's next image, counts as not leaving. One that is clear counts as leaving if it has energy to spare. That is its kinetic energy along the normal, less the binding that remains and the numerical drift of the total energy, of which a hot molecule, or one with atoms that weren't kicked, is charged only its rise's share. The binding comes from the slab and the fragment calculated apart, each neutral and as it stands. Kicks are tried until one that takes it off and one that doesn't lie within 6%. That assumes that a stronger kick never does less, which can fail where the atom runs into others or can take them with it. Where that seemed likely, a weaker kick was tried too.", "limits": "This is one site and one direction, and counts only the first flight. What leaves is taken to be neutral, and the electrons stay in their lowest state that was found. Their total spin is free to change, which a real flight may be too quick for, and would then cost more. There are no vibrations, which would spread the threshold, and no spin–orbit coupling, which would lower it for a heavy open-shell atom. It isn't the ion energy at which sputtering begins, since an ion passes on only part of its energy, and that has to be turned outwards.", "check_against_measurements": "Three thresholds in r²SCAN were checked against electron-beam damage. A threshold's largest part is the energy to free an atom, which was checked by 24 elements' cohesive energies, without zero-point or spin–orbit terms. In r²SCAN those are a mean of 0.36 eV (6%) off, and the differences between elements 0.51 eV (25%), of which 94% have the right sign. The three thresholds meet the marks that were set beforehand, but those differences miss theirs, of 20%, so a comparison between elemental solids is rough. Si's own cohesive energy is 4.67 eV, 0.2% over its sublimation enthalpy at 298 K (CODATA, 1989). Its bonds to other elements weren't checked.", "slab": "F₃H₁₅Si₅₄, over 115 Å². The slab was cut from the bulk crystal, with 3 bilayers and an H-capped back. The lowest bilayer and its H are held. The modified layer is the lowest, in r²SCAN+rVV10 in our DFT code, of those that learned potentials proposed after 7,009 trial structures. A plasma leaves a layer that is less ordered, and often thicker. Its lattice is r²SCAN+rVV10's, from our DFT code. Its free atoms were relaxed in r²SCAN in VASP, to a largest force of 0.03 eV/Å.", "threshold_in_r²SCAN": {"eV": 7.48, "between_eV": [7.278, 7.678], "found": "as the middle of those two kicks, to within 2.7%", "the_Si_leaves_just_above_it_as": "SiF", "ratio_to_the_frozen_removal_energy": 1.19}, "the_kicked_atoms": {"about": "In r²SCAN, before the kick. Bonds are judged by distance, up to 1.25 times the covalent radii's sum, but none is counted between a compound's cations, and only one for an H on a non-metal. Bader's charges scatter by about 0.1 e between like atoms, and divide a bond between the host's own atoms unreliably.", "kicked_mass_Da": 47.1, "depth_of_the_Si_under_the_highest_atom_Å": 1.62, "bonds_to_the_rest_Å": {"Si–Si": [2.35, 2.35, 2.35]}, "bonds_within_the_group_Å": {"Si–F": [1.62]}, "Bader_charges_e": {"the_kicked_Si": 0.68, "the_whole_group": -0.18, "mean_of_the_atoms_that_hold_it": {"Si": -0.04}}, "the_slab's_gap_on_these_k_points_eV": 1.42}, "frozen_removal_energy": {"about": "The energy to take the kicked atoms far away with every atom frozen, theirs and the slab's, as single points on the r²SCAN structure. The slab and the free atoms are each neutral, and each the lowest that a few starting spins led to. The other methods start from r²SCAN's electronic states, and only rVV10 has long-range dispersion. Nothing relaxes, so it's more than a desorption energy.", "eV": {"r²SCAN": 6.27, "r²SCAN+rVV10": 6.45, "PBEsol": 6.09, "RPBE": 5.37, "HSE06": 6.39}, "the_methods": "agree that it costs energy", "spread_eV": 1.08, "spread_%_of_r²SCAN's": 17.2, "moments_in_r²SCAN_μB": {"free SiF": 1, "the slab that is left": 0.0}, "note": "A level of the slab's is partly filled, by the smearing or at only some k-points, so its moment isn't an isolated vacancy's."}, "trials_in_r²SCAN": [{"kick_eV": 7.278, "outcome": "the Si turned back", "after_fs": 187, "steps_calculated": 125, "highest_rise_of_the_group's_centre_Å": 2.78, "gained_by_changes_of_spin_state_eV": 0.01, "drift_of_the_total_energy_%_of_the_kick": 1.0}, {"kick_eV": 7.678, "outcome": "SiF leaves", "after_fs": 150, "steps_calculated": 122, "highest_rise_of_the_group's_centre_Å": 3.46, "kinetic_energy_along_the_normal_eV": 0.22, "binding_that_remains_eV": 0.15, "spare_eV": 0.04, "gained_by_changes_of_spin_state_eV": 0.01, "drift_of_the_total_energy_%_of_the_kick": 1.0}, {"kick_eV": 8.1, "outcome": "SiF leaves", "after_fs": 124, "steps_calculated": 101, "highest_rise_of_the_group's_centre_Å": 3.61, "kinetic_energy_along_the_normal_eV": 0.71, "binding_that_remains_eV": 0.18, "spare_eV": 0.46, "gained_by_changes_of_spin_state_eV": 0.02, "drift_of_the_total_energy_%_of_the_kick": 0.9}, {"kick_eV": 9.081, "outcome": "SiF leaves", "after_fs": 94, "steps_calculated": 63, "highest_rise_of_the_group's_centre_Å": 3.56, "kinetic_energy_along_the_normal_eV": 1.84, "binding_that_remains_eV": 0.23, "spare_eV": 1.52, "gained_by_changes_of_spin_state_eV": 0.08, "drift_of_the_total_energy_%_of_the_kick": 1.0}], "the_slowest_flight_that_left": {"about": "In r²SCAN, after the kick of 7.678 eV. The rise, the kinetic energy and the pull are along the normal, for the centre of mass of the kicked atoms with any ligands that hung on them, less any that have broken away. Their moment is that within the PAW spheres, which hold only part of it.", "columns": ["fs", "rise_Å", "kinetic_energy_eV", "the_cell's_potential_energy_eV", "pull_back_eV_per_Å", "moment_μB"], "rows": [[10.3, 0.56, 6.55, 1.11, 3.77, 0.0], [20.8, 1.06, 4.33, 3.09, 4.87, 0.0], [34.3, 1.54, 2.28, 4.86, 2.67, 0.19], [52.3, 2.02, 1.42, 5.61, 1.16, 0.09], [74.8, 2.5, 0.84, 6.4, 1.23, 0.13], [107.8, 3.01, 0.39, 6.96, 0.6, 0.22]], "hardest_pull_eV_per_Å": 4.92, "at_a_rise_of_Å": 1.12, "as_SiF_comes_clear": {"angle_from_the_normal_deg": 1, "kinetic_energy_of_its_sideways_motion_eV": 0.0, "kinetic_energy_of_its_rotation_and_vibration_eV": 0.04, "kinetic_energy_of_the_slab_eV": 1.09, "largest_move_of_an_atom_of_the_slab_Å": 0.15}}, "tests_of_the_method": {"The frozen removal energy in r²SCAN on a Γ-centred 3×3 mesh": {"eV": 6.27, "difference_eV": 0.0, "difference_%": 0.0}}, "structure": {"about": "In Å, with atoms counted from 0.", "cell": [[11.531, 0.0, 0.0], [-5.766, 9.986, 0.0], [0.0, 0.0, 24.1]], "symbols": ["Si", "Si", "Si", "Si", "Si", "Si", "Si", "Si", "Si", "Si", "Si", "Si", "Si", "Si", "Si", "Si", "Si", "Si", "H", "H", "H", "H", "H", "H", "H", "H", "H", "Si", "Si", "Si", "Si", "Si", "Si", "Si", "Si", "Si", "Si", "Si", "Si", "H", "H", "F", "Si", "Si", "Si", "Si", "Si", "Si", "Si", "Si", "Si", "Si", "Si", "Si", "H", "F", "Si", "Si", "Si", "Si", "Si", "Si", "Si", "Si", "Si", "Si", "Si", "Si", "H", "F", "H", "H"], "positions": [[1.922, 7.767, 3.496], [5.766, 1.11, 3.496], [3.844, 4.438, 3.496], [5.766, 7.767, 3.496], [9.609, 1.11, 3.496], [7.687, 4.438, 3.496], [-1.922, 7.767, 3.496], [1.922, 1.11, 3.496], [0.0, 4.438, 3.496], [0.0, 6.658, 4.28], [3.844, 0.0, 4.28], [1.922, 3.329, 4.28], [3.844, 6.658, 4.28], [7.687, 0.0, 4.28], [5.766, 3.329, 4.28], [-3.844, 6.658, 4.28], [0.0, 0.0, 4.28], [-1.922, 3.329, 4.28], [1.922, 7.767, 2.0], [5.766, 1.11, 2.0], [3.844, 4.438, 2.0], [5.766, 7.767, 2.0], [9.609, 1.11, 2.0], [7.687, 4.438, 2.0], [-1.922, 7.767, 2.0], [1.922, 1.11, 2.0], [0.0, 4.438, 2.0], [3.843, 6.659, 6.629], [7.686, 0.002, 6.629], [5.764, 3.33, 6.629], [1.921, 5.551, 7.414], [0.001, 8.877, 7.414], [3.842, 2.22, 7.415], [5.757, 5.554, 9.768], [3.85, 8.883, 9.767], [7.686, 2.212, 9.768], [3.842, 4.44, 10.539], [1.921, 7.769, 10.501], [5.765, 1.111, 10.539], [5.765, 1.111, 12.03], [3.843, 4.44, 12.03], [1.921, 7.769, 12.126], [9.609, 3.33, 6.629], [13.452, -3.327, 6.629], [11.53, 0.001, 6.629], [7.687, 2.222, 7.415], [5.766, 5.548, 7.414], [9.608, -1.109, 7.414], [11.522, 2.226, 9.767], [9.616, 5.554, 9.767], [13.452, -1.117, 9.767], [9.608, 1.111, 10.539], [7.687, 4.44, 10.502], [11.53, -2.217, 10.539], [9.609, 1.111, 12.03], [7.686, 4.44, 12.126], [3.843, 0.001, 6.629], [7.686, -6.656, 6.629], [5.764, -3.328, 6.629], [1.921, -1.107, 7.415], [0.001, 2.22, 7.414], [3.842, -4.438, 7.414], [5.757, -1.103, 9.767], [3.85, 2.225, 9.768], [7.686, -4.445, 9.767], [3.843, -2.217, 10.539], [1.921, 1.111, 10.502], [5.765, -5.547, 10.539], [3.843, -2.217, 12.03], [1.921, 1.111, 12.126], [11.53, 4.44, 12.03], [5.764, 7.769, 12.03]], "held_atoms": [0, 1, 2, 3, 4, 5, 6, 7, 8, 9, 10, 11, 12, 13, 14, 15, 16, 17, 18, 19, 20, 21, 22, 23, 24, 25, 26], "kicked_atoms": [37, 41], "direction_of_the_kick": [0, 0, 1], "moves_of_over_0.2_Å_by_the_end_of_the_trial_at_7.678_eV": {"Si 37": [-0.13, 0.08, 3.46], "F 41": [0.09, -0.04, 3.46]}}, "run_times": ["r²SCAN relaxation in VASP (72 atoms): 400 s on 32 vCPUs (Intel Xeon).", "single point in VASP (r²SCAN), 7 runs (70 to 72 atoms): 127 to 535 s each on 32 vCPUs (AMD EPYC, Intel Xeon).", "single points of a free atom or molecule in VASP, in several spin states (r²SCAN), 4 runs (2 atoms): 33 to 51 s each on 16 vCPUs (AMD EPYC, Intel Xeon).", "a leg of a r²SCAN trajectory in VASP, 8 runs (72 atoms): 785 to 4,639 s each on 32 vCPUs (AMD EPYC, Intel Xeon).", "single points in VASP (r²SCAN, r²SCAN+rVV10, PBEsol, RPBE), 2 runs (70 to 72 atoms): 107 to 135 s each on 32 vCPUs (AMD EPYC).", "single points of a free atom or molecule in VASP, in several spin states (r²SCAN, r²SCAN+rVV10, PBEsol, RPBE) (2 atoms): 66 s on 16 vCPUs (AMD EPYC).", "r²SCAN single point in VASP, with Bader's charges by critic2 (72 atoms): 167 s on 32 vCPUs (Intel Xeon).", "single points in VASP (r²SCAN, HSE06), 2 runs (70 to 72 atoms): 731 to 840 s each on 32 vCPUs (AMD EPYC, Intel Xeon).", "single points of a free atom or molecule in VASP, in several spin states (r²SCAN, HSE06) (2 atoms): 55 s on 16 vCPUs (AMD EPYC)."]}